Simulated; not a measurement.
{"formula": "Ba2InIrO6", "space_group": "Fm-3m", "property": "magnetic moments under pressure", "method": {"name": "r²SCAN, from cells of slightly less and more volume with the shape and atoms relaxed, at 0 K", "program": "dft", "known_error": "In our tests of r²SCAN on three strongly magnetic metals, the net moment's fall with pressure was within 12% of the measured one in two of them, but three times too small in YFe₂, and in 29 crystals whose d ln m/d ln V was 1 or more, another meta-GGA found no magnetic order in half, and typically differed by a factor of two in the rest."}, "notes": ["The values leave out spin–orbit coupling.", "The remaining notes are on the crystal's structure and ground state.", "Without a U, r²SCAN can turn an insulating oxide or halide with moments into a metal.", "The magnetic orders were compared without spin–orbit coupling, which is strong on Ir, and can change which is lowest.", "r²SCAN can give a metal moments that are too large, or that the real one lacks, and can choose the wrong order."], "caution": "The crystal's structure or ground state is in some doubt; see the notes after the results.", "structure": {"cell": {"a": 8.226}, "sites": [["Ba", "8c", 0.25, 0.25, 0.25], ["In", "4a", 0, 0, 0], ["Ir", "4b", 0.5, 0.5, 0.5], ["O", "24e", 0.2601, 0, 0]], "relaxed_in": "r²SCAN", "starting_structure": "a calculated one from the Alexandria database"}, "values": {"log_moment_slope_with_log_volume": 0.06, "hydrostatic_bulk_modulus_GPa": 159}, "ground_state": {"method": "r²SCAN", "program": "dft", "energy_above_hull_meV_per_atom": 0, "magnetic_order": "ferromagnetic", "kind_of_order_is_decided_in_this_method": false}, "notes_on_the_results": {"notes": ["With 2% less and more volume (steps of 0.02 in ln V), and the shape and atoms relaxed, in the same magnetic order, the pressure changes by +3.33 and −3.03 GPa, which is a bulk modulus of 159 GPa.", "The integral of the spin density's size, which is 0.21 μB per atom, changes by −0.12% when squeezed and by +0.12% when stretched, so d ln m/d ln V is 0.06. The net moment doesn't change.", "The remaining notes are on the crystal's structure and ground state.", "Learned potentials relaxed some other structures of this formula and put them higher, and DFT didn't calculate them, so one may still be lower.", "The magnetic order is undecided, since the lowest states are too close to rank with confidence.", "The Ir ions lie on a symmetry axis and, by a rough count from the net moment, may have their d level partly filled. Uniform strains that split it led to no clearly lower state, but no run started from a Jahn–Teller distortion that alternates from ion to ion. So r²SCAN could have missed a gap that needs such a distortion, or an order of the orbitals or charges.", "Spin–orbit coupling takes the ground state's density of states at the Fermi level from 0.41 to 0.22 per eV per atom.", "By the formula's charges, its Ir has four 5d electrons, and in an octahedron spin–orbit coupling usually leaves such an ion with no moment (J = 0). So the real crystal may well have no moments on Ir, and no order of them. In our tests K₂OsBr₆ and Ba₂YIrO₆ kept their moments even with the coupling, though both are really non-magnetic (Warzanowski et al., doi:10.1103/PhysRevB.108.125120, 2023; and Hammerath et al., arXiv:1707.06027, 2017)."]}, "run_times": {"this_property": ["r²SCAN relaxation in a fixed cell, 3 runs (10 atoms, 9×9×9 k-mesh, spin-polarised): from 7 s (1 step) to 16 s (3 steps) on 16 vCPUs (AMD EPYC), summing to 32 s."]}}